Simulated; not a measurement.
{"material": "amorphous SnO₂", "defect": "P in place of O", "method": "These results are calculated by density functional theory, in the hybrid HSE06 unless a key names another functional. The film is modelled by 6 periodic cells, with no surface, which were chosen from 8 for a low energy and a wide gap. First the learned potential PET-MAD-S 1.6 quenched them from the melt at about 60 K/ps, with springs to keep hot anions from pairing. r²SCAN then aged each by keeping whichever of over 100 local disturbances lowered it, and r²SCAN+rVV10 relaxed it to zero stress. Plain r²SCAN then relaxed its atoms once more. Each site is a random O atom of a cell. The film only relaxes about the defect, and isn't melted or annealed with it, so an impurity that was there during growth may be bonded otherwise. Our plane-wave PAW DFT code relaxed each charge at fixed volume and spin, first in r²SCAN (500 eV) from distorted starts and from the neighbouring charges' structures, and then in HSE06 (450 eV) from the best of those, at the k-point (¼, ¼, ¼), with Γ too for the band edges. Spin–orbit coupling and zero-point motion are left out. Charged cells have Kumagai and Oba's correction, and vertical levels that of Gake et al., both in our own code, with the film's dielectric constants from perturbation theory in r²SCAN, at Γ in one to three of its cells.", "known_error": "In our tests, mostly on vacancies, H and main-group guests in oxides and nitrides, a site's thermodynamic level in HSE06 moved by 0.05 eV in VASP at the same structures (root mean square), by 0.2 in a cell four times as large, and by 0.2 with 60% more starts, which moved a mean of six sites by 0.1. Most hardly moved, and a few by 1 eV or more. Those starts moved HSE06's vertical levels by 0.4 eV, and formation energies in both HSE06 and r²SCAN by 0.2, apart from two sites in Si₃N₄. Where we compared them, HSE06's gaps of such cells lay from about 1.5 eV under measured ones (SiO₂ and AlN) to about 1 over (Nb₂O₅), so whether a level near an edge is in a real film's gap isn't settled.", "check_against_measurements": "In HSE06, eleven vertical levels in amorphous oxides were 0.9 eV from measured absorption, photoemission and detrapping energies (root mean square), which misses our bar of 0.6, though an absorption also has the attraction that these leave out. The error in a change was 1.2 eV, against 2.1 for predicting none. HSE06's thermodynamic levels in two silicate glasses failed against redox potentials in melts: under 80% of pairs were in order, and changes were worse than predicting none. A melt compensates each charge and these cells don't, and the errors follow the defect's charge, by about 1 eV for each unit.", "definitions": "A level is the Fermi level at which two relaxed charges are equal in energy, whatever barrier lies between them. A vertical level keeps the atoms of its first charge, and has no attraction between electron and hole. Each method's edges are its own highest filled and lowest empty levels of the same cell with nothing added. They can be tail states, and they and the film's own traps can lie on the miscoordinated atoms that a fast quench leaves. U is the level at which a charge gains an electron less that at which it loses one. It is given only at sites where every carrier is on or beside the defect, so its mean needn't be the difference of the mean levels. A carrier counts as spread if under about half of it lies in a sphere of 15 atoms' volume. So small a cell can't hold a shallow, hydrogen-like state. A state with no unpaired electron is spin-restricted. Each method has its own state of each charge, which is the lowest that it found, except that one with a spread carrier has to be 0.7 eV lower to count, and one with a carrier trapped elsewhere 0.5 eV. Charges that weren't tried can be lower, as the film itself can trap further carriers. A bond is any contact within 0.45 Å of the covalent radii's sum that no third atom bridges at over 80°. Formation energies have the Fermi level at the method's own valence edge, and exchange atoms with black P and O₂ molecules. They leave out what the glass itself gained, where undoing the defect shows a gain. An atom's spin or share is that in its Voronoi cell.", "charges_tried": ["+1", "0", "−1"], "site": "6 of 6", "place_angstrom": [1.39, 0.34, 4.61], "bonds_of_the_O_that_was_there_in_r2scan": "Sn at 2.00, Sn at 2.04, Sn at 2.16 Å", "the_host_cells_atoms_by_number_of_bonds_in_r2scan": {"O": {"2": 8, "3": 61, "4": 1}, "Sn": {"5": 7, "6": 28}}, "structure_before_relaxing_made_from_the_r2scan_host": {"lattice_angstrom": [[11.036, -0.02, -0.331], [-0.02, 10.767, -0.171], [-0.331, -0.171, 11.378]], "positions_angstrom": {"O1": [4.85, 9.28, 6.89], "O2": [3.89, 9.91, 4.09], "O3": [2.71, 6.24, 3.47], "O4": [9.47, 9.41, 8.02], "O5": [6.16, 4.84, 8.57], "O6": [8.44, 7.43, 4.58], "O7": [1.76, 2.31, 2.91], "O8": [10.11, 1.2, 3.82], "O9": [5.57, 9.32, 1.49], "O10": [2.18, 9.19, 8.8], "O11": [1.41, 1.11, 9.73], "O12": [7.77, 2.54, 9.96], "O13": [6.33, 2.31, 7.04], "O14": [0.44, 9.58, 10.88], "O15": [3.7, 8.34, 10.75], "O16": [6.9, 0.8, 0.77], "O17": [3.95, 3.95, 4.07], "O18": [7.13, 0.04, 8.0], "O19": [1.82, 6.3, 9.83], "O20": [2.27, 10.71, 1.93], "O21": [5.94, 9.47, 9.78], "O22": [2.13, 7.87, 5.91], "O23": [10.85, 1.7, 0.72], "O24": [-0.2, 7.07, 3.4], "O25": [8.54, 2.58, 1.86], "O26": [10.04, 9.32, 5.06], "O27": [0.37, 2.41, 6.87], "O28": [5.15, 2.22, 10.38], "O29": [0.41, 4.64, 2.21], "O30": [4.96, 6.5, 1.28], "O31": [3.71, 0.07, 11.08], "O32": [8.27, 8.08, 1.56], "O33": [3.18, 2.52, 0.39], "O34": [0.71, 10.38, 7.2], "O35": [2.19, 5.55, 7.22], "O36": [7.56, 7.76, 10.46], "O37": [3.95, 7.14, 8.32], "O38": [6.51, 0.27, 5.11], "O39": [2.63, 3.28, 8.81], "O40": [7.45, 5.03, 0.3], "O41": [5.82, 8.35, 4.37], "O42": [4.09, 4.14, 6.58], "O43": [0.75, 4.85, 5.16], "O44": [4.21, 1.64, 5.51], "O45": [4.13, 0.46, 8.41], "O46": [6.8, 5.04, 5.98], "O47": [0.28, 3.77, 10.74], "O48": [0.1, 4.55, 8.33], "O49": [8.9, 5.67, 9.53], "O50": [8.75, 3.62, 7.44], "O51": [8.96, 1.18, 6.1], "O52": [8.42, 10.25, 10.65], "O53": [2.62, 5.11, 1.09], "O54": [7.68, 7.57, 7.45], "O55": [9.31, 3.83, 4.5], "O56": [9.99, 1.33, 8.86], "O57": [6.19, 5.39, 3.31], "O58": [2.34, 7.82, 1.09], "O59": [9.43, 5.92, 6.42], "O60": [4.3, 4.95, 10.26], "O61": [8.78, 5.51, 2.22], "O62": [4.53, 6.48, 5.41], "O63": [-0.05, 7.38, 8.27], "O64": [10.6, 9.62, 1.99], "O65": [6.87, 2.84, 3.99], "O66": [7.91, 10.31, 2.98], "O67": [4.86, 1.07, 2.82], "O68": [10.82, 6.63, 0.1], "O69": [5.52, 3.57, 1.5], "Sn70": [4.28, 5.11, 2.45], "Sn71": [-0.12, 5.76, 9.91], "Sn72": [5.42, 0.49, 6.83], "Sn73": [8.78, 6.56, 0.27], "Sn74": [3.81, 5.01, 8.33], "Sn75": [3.31, 1.68, 9.77], "Sn76": [8.8, 1.57, 0.14], "Sn77": [7.35, 4.09, 2.28], "Sn78": [3.29, 6.45, 11.25], "Sn79": [0.55, 2.72, 8.95], "Sn80": [5.83, 10.04, 3.29], "Sn81": [1.43, 3.25, 1.09], "Sn82": [8.2, 1.77, 7.95], "Sn83": [-0.12, 0.58, 5.96], "Sn84": [6.14, 3.91, 10.3], "Sn85": [9.55, 7.96, 6.49], "Sn86": [3.93, 8.38, 5.34], "Sn87": [5.52, 3.35, 5.45], "Sn88": [7.88, 5.45, 7.72], "Sn89": [11.24, 10.25, 8.74], "Sn90": [9.36, 8.68, 3.19], "Sn91": [6.6, 6.61, 4.8], "Sn92": [8.15, 1.3, 4.24], "Sn93": [7.17, 9.48, 0.36], "Sn94": [10.37, 4.1, 6.19], "Sn95": [4.18, 9.2, 8.94], "Sn96": [2.78, 5.3, 5.3], "Sn97": [0.42, 0.61, 2.7], "Sn98": [1.91, 7.44, 7.88], "Sn99": [3.13, 1.02, 3.88], "Sn100": [5.05, 1.63, 0.93], "Sn101": [2.59, 9.67, 0.28], "Sn102": [7.71, 9.14, 8.89], "Sn103": [1.22, 6.54, 2.03], "Sn104": [10.31, 5.11, 3.42], "P105": [1.39, 0.34, 4.61]}}, "gap_in_hse06_ev": 2.37, "gap_in_r2scan_ev": 1.29, "levels": [{"charges": "+1/0", "above_valence_edge_in_hse06_ev": null, "below_conduction_edge_in_hse06_ev": null, "notes_on_hse06": ["Here there is no value, as a carrier is spread over the cell at charge 0."]}, {"charges": "0/−1", "above_valence_edge_in_hse06_ev": null, "below_conduction_edge_in_hse06_ev": null, "notes_on_hse06": ["Here there is no value, as a carrier is spread over the cell at charge 0."]}, {"charges": "+1/−1", "above_valence_edge_in_hse06_ev": 3.36, "below_conduction_edge_in_hse06_ev": -0.98, "above_valence_edge_in_r2scan_ev": 2.47, "notes_on_hse06": ["Here it lies above the conduction edge, so charge −1 is at best metastable.", "Here a carrier lies mainly on the film's atoms beyond the defect's first neighbours at charge +1, in a trap that the film has anyway or that the defect made."]}], "vertical_levels": [{"from_charge": "−1", "to_charge": "0", "above_valence_edge_in_hse06_ev": 1.34, "below_conduction_edge_in_hse06_ev": 1.03}], "states_in_hse06": [{"charge": "+1", "unpaired_electrons": 0, "carriers": "some trapped elsewhere in the film", "lowest_of_the_charges_tried_at_fermi_levels": "throughout the gap", "formation_energy_in_r2scan_ev": 2.0, "correction_included_in_hse06_ev": 0.3, "bonds_of_the_added_P": "O at 1.63, O at 1.68, Sn at 2.59 Å", "new_bonds_between_anions": ["O2–P105 at 1.63 Å", "O20–P105 at 1.68 Å"], "trapped_pairs": [{"what": "a pair of electrons", "mainly_on": [{"atom": "Sn99", "share": 0.27, "from_the_added_atom_angstrom": 3.2, "bonds": "O at 2.05, O at 2.20, O at 2.24 Å"}, {"atom": "P105", "share": 0.1}]}], "other_minima": [{"uncorrected_energy_over_this_in_hse06_ev": 0.19, "unpaired_electrons": 0, "carriers": "some spread over the cell"}, {"uncorrected_energy_over_this_in_hse06_ev": 0.68, "unpaired_electrons": 0, "carriers": "on or beside the defect"}], "unpaired_electrons_tried_in_either_method": [0, 2], "starts": {"HSE06": 4, "r²SCAN": 16}, "largest_force_ev_per_angstrom": 0.027, "relaxed_positions_of_atoms_that_moved_over_0.15_angstrom": {"O2": [3.34, 9.71, 4.04], "O3": [2.97, 6.45, 3.59], "O6": [8.22, 7.67, 4.68], "O7": [1.15, 2.43, 2.51], "O8": [10.26, 1.1, 3.79], "O9": [5.41, 9.32, 1.57], "O11": [1.48, 1.14, 9.59], "O13": [6.44, 2.29, 7.28], "O14": [0.46, 9.81, 10.89], "O16": [6.65, 0.69, 0.82], "O17": [3.74, 3.94, 3.99], "O20": [2.01, 10.45, 2.05], "O23": [10.32, 1.53, 0.39], "O24": [-0.43, 7.14, 3.61], "O25": [8.31, 2.34, 2.09], "O28": [5.12, 2.29, 10.56], "O29": [0.8, 5.23, 2.22], "O34": [0.81, 10.42, 7.09], "O36": [7.36, 7.59, 10.46], "O41": [5.58, 8.44, 4.28], "O44": [4.48, 1.75, 5.74], "O49": [8.84, 5.54, 9.46], "O52": [8.17, 10.07, 10.73], "O53": [2.97, 5.04, 1.03], "O55": [9.48, 3.8, 4.36], "O56": [10.11, 1.35, 8.68], "O58": [2.23, 7.77, 0.93], "O61": [8.87, 5.36, 2.14], "O62": [4.61, 6.5, 5.58], "O65": [6.9, 2.92, 4.16], "O67": [4.64, 1.04, 2.95], "O68": [10.63, 6.74, -0.03], "O69": [5.51, 3.55, 1.72], "Sn72": [5.55, 0.47, 6.92], "Sn76": [8.4, 1.41, 0.15], "Sn79": [0.66, 2.78, 8.86], "Sn81": [1.56, 3.65, 1.03], "Sn87": [5.77, 3.39, 5.75], "Sn90": [9.21, 8.72, 3.2], "Sn92": [8.21, 1.4, 4.09], "Sn93": [6.9, 9.26, 0.31], "Sn97": [0.11, 0.74, 2.28], "Sn99": [3.05, 1.82, 4.26], "Sn100": [4.9, 1.69, 1.08], "Sn103": [1.36, 7.31, 2.63], "Sn104": [10.47, 5.09, 3.27], "P105": [1.81, -1.07, 3.7]}}, {"charge": "0", "unpaired_electrons": 1, "carriers": "some spread over the cell", "bonds_of_the_added_P": "O at 1.63, O at 1.68, Sn at 2.59 Å", "new_bonds_between_anions": ["O2–P105 at 1.63 Å", "O20–P105 at 1.68 Å"], "atoms_with_most_spin": [{"atom": "Sn85", "spin": 0.03, "from_the_added_atom_angstrom": 5.0, "bonds": "O at 2.04, O at 2.04, O at 2.10, O at 2.13, O at 2.14, O at 2.26 Å"}], "other_minima": [{"uncorrected_energy_over_this_in_hse06_ev": 0.39, "unpaired_electrons": 1}, {"uncorrected_energy_over_this_in_hse06_ev": 0.51, "unpaired_electrons": 1}, {"uncorrected_energy_over_this_in_hse06_ev": 1.37, "unpaired_electrons": 1, "carriers": "on or beside the defect"}], "unpaired_electrons_tried_in_either_method": [1], "starts": {"HSE06": 4, "r²SCAN": 17}, "largest_force_ev_per_angstrom": 0.026, "relaxed_positions_of_atoms_that_moved_over_0.15_angstrom": {"O2": [3.34, 9.71, 4.05], "O3": [2.96, 6.44, 3.59], "O6": [8.22, 7.67, 4.68], "O7": [1.16, 2.43, 2.5], "O8": [10.27, 1.1, 3.78], "O9": [5.4, 9.33, 1.58], "O11": [1.48, 1.15, 9.59], "O13": [6.44, 2.29, 7.28], "O14": [0.46, 9.83, 10.91], "O16": [6.65, 0.69, 0.83], "O17": [3.73, 3.93, 3.99], "O20": [2.02, 10.45, 2.06], "O23": [10.33, 1.54, 0.38], "O24": [-0.43, 7.14, 3.62], "O25": [8.32, 2.35, 2.07], "O28": [5.12, 2.29, 10.56], "O29": [0.79, 5.22, 2.22], "O36": [7.35, 7.59, 10.46], "O41": [5.58, 8.44, 4.29], "O44": [4.47, 1.74, 5.74], "O49": [8.83, 5.54, 9.47], "O52": [8.17, 10.08, 10.73], "O53": [2.96, 5.04, 1.04], "O55": [9.48, 3.78, 4.36], "O56": [10.11, 1.36, 8.68], "O58": [2.24, 7.77, 0.92], "O61": [8.87, 5.37, 2.15], "O62": [4.6, 6.49, 5.58], "O65": [6.9, 2.92, 4.15], "O67": [4.63, 1.05, 2.95], "O68": [10.64, 6.75, -0.03], "O69": [5.49, 3.55, 1.72], "Sn72": [5.55, 0.46, 6.92], "Sn76": [8.4, 1.42, 0.15], "Sn79": [0.66, 2.78, 8.86], "Sn81": [1.56, 3.65, 1.03], "Sn87": [5.76, 3.38, 5.73], "Sn90": [9.21, 8.73, 3.2], "Sn92": [8.23, 1.41, 4.09], "Sn93": [6.9, 9.27, 0.32], "Sn97": [0.11, 0.73, 2.27], "Sn99": [3.04, 1.81, 4.27], "Sn100": [4.9, 1.69, 1.09], "Sn103": [1.35, 7.3, 2.62], "Sn104": [10.47, 5.09, 3.28], "P105": [1.81, -1.08, 3.7]}}, {"charge": "−1", "unpaired_electrons": 0, "formation_energy_in_r2scan_ev": 6.93, "correction_included_in_hse06_ev": -0.03, "bonds_of_the_added_P": "Sn at 2.38, Sn at 2.42, Sn at 2.59 Å", "other_minima": [{"uncorrected_energy_over_this_in_hse06_ev": -0.4, "unpaired_electrons": 0, "carriers": "some spread over the cell"}], "unpaired_electrons_tried_in_either_method": [0], "starts": {"HSE06": 2, "r²SCAN": 10}, "largest_force_ev_per_angstrom": 0.031, "relaxed_positions_of_atoms_that_moved_over_0.15_angstrom": {"O2": [4.08, 9.78, 4.05], "O4": [9.46, 9.15, 8.55], "O6": [8.63, 6.88, 4.06], "O10": [2.19, 9.27, 8.54], "O11": [1.44, 1.06, 9.4], "O22": [2.36, 7.65, 5.88], "O24": [-0.11, 7.21, 3.27], "O25": [8.42, 2.47, 1.9], "O26": [9.58, 9.17, 5.03], "O34": [0.0, 9.98, 7.22], "O36": [7.4, 7.73, 10.46], "O41": [6.18, 8.4, 4.53], "O43": [0.7, 5.09, 5.19], "O59": [9.45, 6.11, 6.48], "O61": [8.9, 5.32, 1.93], "O62": [4.66, 6.48, 5.19], "O64": [10.35, 9.71, 1.82], "Sn83": [-0.19, 0.74, 6.03], "Sn85": [9.69, 8.17, 6.75], "Sn86": [4.15, 8.35, 5.37], "Sn91": [6.77, 6.56, 4.66], "Sn94": [10.39, 4.26, 6.19], "Sn96": [2.78, 5.46, 5.29], "Sn104": [10.16, 5.39, 3.46], "P105": [1.5, -0.44, 4.84]}}]}